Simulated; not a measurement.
{"formula": "RhF5", "space_group": "C2/c", "property": "orbital make-up of the electronic states", "method": {"name": "r²SCAN+rVV10, with Löwdin's projections of the states", "program": "our DFT code", "known_error": "In our tests on 61 crystals, our DFT code and VASP agreed within 0.05 eV on a centre and 1 point on a share nine times in ten, but another choice of orbitals often changes a share by 10 to 60% of itself, and typically moves a centre by 0.1 eV, or by 0.3 for an early metal's d and 0.7 for a metal's p."}, "notes": ["Our DFT code projects the states on free atoms' orbitals, made orthogonal by Löwdin's method, and our own script averages over energy, so counts and shares are approximate.", "A shell's centre is the mean energy of the middle 80% of its filled states, over all its element's atoms, and its marks are the means around their 10% and 90% points. Its count includes its share of the bonds, so a formally empty shell has one too.", "What a shell has below the lowest energy that is counted, as in the 2s bands of N, O and F, is left out, so its count can be short.", "Energies are from the valence-band top, and states are counted down to −12 eV. A shell may have gaps between its marks, so its centre is a mean and needn't be a level. Weight in a distant band can pull a mark far out, and the centre too.", "The shares of the highest filled and the lowest empty state are means over any states that are degenerate with them. Those within 0.3 eV can differ, since a flatter band nearby can outweigh that state.", "The rest of the states lies in shells that aren't named, such as most elements' outer s, or in no orbital, as between the atoms. Most metals' empty p shells aren't projected on, so their neighbours' counts and shares take in part of that weight.", "The remaining notes are on the crystal's structure and ground state.", "Without a U, the gap in r²SCAN+rVV10 of a compound with moments on an open d shell can be several times too narrow.", "r²SCAN+rVV10 can choose the wrong magnetic order, or give one to a crystal that really has none."], "caution": "The crystal's structure or ground state is in some doubt; see the notes after the results.", "values": {"filled_shells": {"Rh 4d": {"electrons_per_atom": 6.4, "centre_eV": -4.53, "lower_mark_eV": -7.0, "upper_mark_eV": -0.5}, "F 2p": {"electrons_per_atom": 5.4, "centre_eV": -3.41, "lower_mark_eV": -6.3, "upper_mark_eV": -1.3}}, "shares_within_0.3_eV_of_the_valence_band_top_percent": {"F 2p": 55, "Rh 4d": 43, "the rest": 1}, "shares_within_0.3_eV_of_the_conduction_band_bottom_percent": {"Rh 4d": 52, "F 2p": 47, "the rest": 1}, "shares_of_the_highest_filled_state_percent": {"F 2p": 57, "Rh 4d": 42, "the rest": 1}, "shares_of_the_lowest_empty_state_percent": {"Rh 4d": 52, "F 2p": 47, "the rest": 1}}, "structure": {"cell": {"a": 9.41, "b": 4.805, "c": 7.092, "beta": 112.27}, "sites": [["Rh", "4a", 0, 0, 0], ["F", "4e", 0, 0.1729, 0.25], ["F", "8f", 0.0952, 0.3147, 0.9537], ["F", "8f", 0.1911, 0.1445, 0.6386]], "relaxed_in": "r²SCAN+rVV10", "starting_structure": "a calculated one from the Alexandria database"}, "ground_state": {"method": "r²SCAN+rVV10", "program": "our DFT code", "energy_above_hull_meV_per_atom": 39, "magnetic_order": "antiferromagnetic"}, "notes_on_the_results": {"notes": ["The remaining notes are on the crystal's structure and ground state.", "The crystal lies 39 meV per atom above another structure of this formula, a measured one (COD 4343680) in space group P2_1/c.", "The ground state leaves out spin–orbit coupling, which is strong on Rh, and can change or remove the moments, and with them the order and any gap."]}, "run_times": {"this_property": ["Our DFT code, r²SCAN+rVV10 single point with density of states (24 atoms, 120 k-points, 756-point k-mesh for the density of states, spin-polarised): 67 s on 16 vCPUs (AMD EPYC)."]}}